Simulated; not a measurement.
{"formula": "Cu2HgGeS4", "space_group": "I-42m", "property": "band gap under pressure", "method": {"name": "r²SCAN, from cells of slightly less and more volume with the shape and atoms relaxed, at 0 K", "program": "dft", "known_error": "In our tests of r²SCAN on nine mostly stiff crystals without moments, the gap's dE/d ln V was on average 1.0 eV from the measured one and its dE/dP 7 meV per GPa, though a soft crystal's error per GPa can be many times that."}, "notes": ["The remaining notes are on the crystal's structure and ground state.", "The ground state's two gaps alone don't show whether spin–orbit coupling has inverted the bands.", "r²SCAN puts Cu's and Ag's filled d levels too high, so such a compound's gap is typically 0.6 to 1.1 eV too narrow, and can close."], "caution": "Some of these results are doubtful; see the notes after them.", "structure": {"cell": {"a": 5.507, "c": 10.494}, "sites": [["Cu", "4d", 0, 0.5, 0.25], ["Hg", "2a", 0, 0, 0], ["Ge", "2b", 0, 0, 0.5], ["S", "8i", 0.2251, 0.2251, 0.365]], "relaxed_in": "r²SCAN", "starting_structure": "a measured one from the Crystallography Open Database"}, "values": {"gap_slope_with_pressure_meV_per_GPa": 36.6, "gap_slope_with_log_volume_eV": -2.8, "least_direct_gap_slope_with_log_volume_eV": -2.8, "hydrostatic_bulk_modulus_GPa": 76.6}, "ground_state": {"method": "r²SCAN", "program": "dft", "energy_above_hull_meV_per_atom": 0, "band_gap_eV": 0.31, "band_gap_with_spin_orbit_eV": 0.28, "magnetic_order": "none"}, "notes_on_the_results": {"notes": ["With 1% less and more volume (steps of 0.01 in ln V), and the shape and atoms relaxed, the pressure changes by +0.78 and −0.75 GPa, which is a bulk modulus of 76.6 GPa. Each 1% of volume changes a by 0.31% and c by 0.39%.", "The r²SCAN gap changes by +28 meV when squeezed and by −28 meV when stretched, so dE/d ln V is −2.80 eV and dE/dP is 36.6 meV per GPa.", "The gap stays direct, so the least direct gap has nearly the same slope.", "Spin–orbit coupling may invert the bands, and these values, which leave it out, could then be far off."]}, "run_times": {"this_property": ["r²SCAN relaxation in a fixed cell, 5 runs (8 atoms, 245 k-points): from 12 s (1 step) to 24 s (3 steps) on 4 vCPUs (AMD EPYC), summing to 85 s.", "r²SCAN single point with band energies, 3 runs (8 atoms, 147 k-points, bands at 40 k-points): 9 s each on 4 vCPUs (AMD EPYC), summing to 27 s.", "Together these used 7.5 vCPU-minutes."]}}